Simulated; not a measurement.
{"formula": "Ag6ZnF8", "space_group": "R-3", "property": "band gap", "method": {"name": "HSE06, without phonons or spin–orbit coupling, but for the values that name the coupling", "program": "dft", "known_error": "In our tests on 80 compounds of Cu or Ag, HSE06 missed the measured gap by 0.35 eV on average, and was usually too narrow."}, "notes": ["HSE06's band edges were sought on its k-mesh, at points where the ground state's bands lie at or near their edges, and where its own levels pointed to a narrower gap. So a place that symmetry doesn't fix is usually taken from those bands, and is only rough.", "Coordinates of k are in the reciprocal axes of the conventional cell."], "structure": {"cell": {"a": 7.089, "c": 14.156}, "sites": [["Ag", "18f", 0.0051, 0.4203, 0.0924], ["Zn", "3a", 0, 0, 0], ["F", "6c", 0, 0, 0.3476], ["F", "18f", 0.027, 0.2453, 0.9175]], "relaxed_in": "r²SCAN", "starting_structure": "a calculated one from the Alexandria database"}, "values": {"band_gap_eV": 2.21, "gap_type": "indirect, but nearly direct", "valence_top_at": "near k = (0.04, 0.08, 0.63)", "conduction_bottom_at": "Γ", "least_direct_gap_eV": 2.23, "least_direct_gap_at": "Γ", "band_gap_with_spin_orbit_eV": 2.13}, "ground_state": {"method": "r²SCAN", "program": "dft", "energy_above_hull_meV_per_atom": 16, "band_gap_eV": 0.89, "magnetic_order": "none"}, "notes_on_the_results": {"notes": ["The gap with spin–orbit coupling is HSE06's, less the 0.08 eV that the coupling takes from the gap in r²SCAN on this structure."]}, "run_times": {"this_property": ["HSE06 single point with band energies (15 atoms, 80 k-points, bands at 3 k-points): 44 s on 16 vCPUs (AMD EPYC).", "r²SCAN+SOC single point with band energies (15 atoms, 80 k-points, with a search for the band edges over many further k-points): 16 s on 16 vCPUs (AMD EPYC).", "Together these used 16 vCPU-minutes.", "Of these, the runs added for a study of the band edges with spin–orbit coupling (methods run: r²SCAN+SOC) used 4.3 vCPU-minutes.", "A calculation may also rest on runs that weren't added for it."]}}